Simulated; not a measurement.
{"material": "amorphous SiO₂/largely crystalline HfO₂ with an oxide layer of 75% Li and 25% Ga", "family": "dipole layers between amorphous silica and largely crystalline hafnia", "design": {"dopant": "Li", "codopant": "Ga", "share": 25}, "added_cations_1e14_per_cm2": {"Ga": 1.81, "Li": 5.44}, "method": "Learned potentials made this structure. NEP89 quenched the two films, and PET-MAD relaxed them, and then, with every mass set to 25 u, melted the middle of the stack at 5000 K, held it at 3200 K for 4.5 ps, cooled it to 1400 K in 9 ps and then to 100 K, and relaxed it. r²SCAN at 500 eV (PAW, Γ point, dipole correction) then relaxed it for up to 12 steps, towards 0.12 eV/Å. Atoms tagged 0 stayed where the potentials put them, and those tagged 2 moved as one body. The undoped stacks' and crystalline oxides' values were calculated beforehand in the DFT code, with the same PAW files. A threshold shift is the vacuum step of a blank, which is the same stack with a layer of HfO₂, less this stack's.", "check_against_measurements": "This method missed its check: for six elements, differences between mean shifts were 0.32 V off, where 0.25 was allowed and predicting no change gives 0.44. That supports a large change's direction, and not its size. The other quantities are unchecked. No measured shift was compared for Ga. No measured shift was compared for Li.", "limits": "There is no silicon channel, gate metal or fixed charge, and the layer was put at the interface by hand. The potentials have no explicit long-range electrostatics. PET-MAD's energies favour large dipoles more than r²SCAN's do, so it probably exaggerates differences between layers. The slab's free faces can set its gap. The melt's height is fixed by an assumed volume for each oxide, which the added thickness mostly repeats.", "note": "This is one small glass. Its step scatters from glass to glass by 0.6 to 1.2 V, depending on the layer, so only the mean of many is a prediction. A state's shares are as the DFT code divides it among the atoms, and another division would give other shares.", "zero_of_the_shifts": "The blank only adds HfO₂ to HfO₂, which should shift nothing, yet its vacuum step lies 0.26 ± 0.05 V from that of the stack with no layer, for an unknown cause. So the zero of these shifts is unsure by about that much, and those from the blank were mostly more negative than the measured ones.", "threshold_shift_of_all_cells_V": {"mean": -0.715, "standard_error": 0.075, "cells": 126, "mean_from_the_stack_with_no_layer": -0.449}, "r2SCAN": {"vacuum_step_hafnia_less_silica_eV": -0.419, "slab_gap_eV": 4.072, "highest_filled_state_shares": {"O": 0.93, "Si": 0.0, "Hf": 0.05, "Ga": 0.0, "Li": 0.02}, "lowest_empty_state_shares": {"O": 0.44, "Si": 0.01, "Hf": 0.41, "Ga": 0.14, "Li": 0.01}, "threshold_shift_V": -0.963, "largest_force_left_eV_per_angstrom": 0.032, "dopants": {"Ga": {"effective_coordination_number": 4.31, "oxygen_bond_angstrom": 1.884, "share_of_its_oxygens_on_Si": 0.33, "share_of_its_oxygens_on_Hf": 0.78}, "Li": {"effective_coordination_number": 2.82, "oxygen_bond_angstrom": 1.963, "share_of_its_oxygens_on_Si": 0.31, "share_of_its_oxygens_on_Hf": 0.75}}, "Si_O_Si_bridges": 44, "oxygens_on_one_Si": 9, "O_O_bonds": 0}, "structure_from_the_learned_potentials": {"cell_angstrom": [10.5, 10.5, 28.0], "elements": "O O O O O O O O Si O Si O O O Si O Si O O Si O Si O O Si Si Si O O O Si O O O Si O Si O O O Si O O O O O O O O Si Si Si Si O Si O O O O Si O O Si O Si O Si O O O Si Si Hf O O Hf Hf O O O O Hf O O O O O Hf O Hf O O O O Hf O O Hf O Hf O Hf O O O O O O Hf O O O O Hf Hf Hf O Hf O O Hf O O O Hf O Hf O O O Hf Hf O O Hf O Hf O O O Hf O Hf O Ga Ga O Li O Li O Li Li Li O O Li O", "tags": "00101010110110110010100000011110010101010110100010100010111100111010101121212222121221211112112121121212221122221211212211212212212211211112121111111111111111", "positions_angstrom": [[5.346, 7.885, 5.642], [6.791, 5.822, 6.043], [6.828, 10.441, 11.275], [0.037, 2.566, 6.858], [5.081, 3.912, 11.889], [3.437, 4.273, 8.277], [8.061, 4.462, 12.292], [1.665, 0.792, 5.89], [3.473, 7.786, 13.333], [7.025, 2.497, 11.23], [1.586, 2.216, 6.652], [7.081, 4.586, 9.793], [1.448, 9.461, 10.597], [2.336, 8.826, 7.388], [7.573, 9.102, 10.87], [1.611, 3.278, 10.017], [7.77, 0.373, 6.49], [4.191, 5.452, 6.018], [5.787, 4.502, 15.565], [1.474, 7.513, 7.865], [5.331, 6.877, 16.282], [8.383, 5.905, 6.312], [7.542, 0.557, 8.086], [5.347, 9.317, 7.838], [9.937, 8.491, 6.102], [5.214, 8.133, 8.953], [2.143, 9.734, 6.027], [0.129, 3.663, 12.19], [6.824, 6.416, 14.085], [3.962, 8.412, 9.922], [0.096, 10.081, 11.257], [5.153, 6.782, 8.037], [8.458, 3.424, 8.177], [2.642, 2.597, 12.22], [2.932, 2.97, 9.092], [2.644, 7.477, 11.937], [5.375, 6.476, 6.44], [5.062, 8.048, 12.927], [8.534, 5.994, 7.937], [3.44, 6.412, 14.194], [9.028, 3.075, 6.679], [1.168, 1.178, 13.923], [9.624, 5.05, 10.199], [8.937, 9.77, 6.191], [9.965, 6.247, 12.643], [9.098, 7.178, 5.565], [3.725, 9.862, 5.586], [1.899, 6.135, 7.085], [9.16, 9.539, 10.425], [8.52, 4.809, 9.047], [6.343, 7.084, 12.702], [2.922, 4.879, 6.846], [5.168, 9.394, 6.21], [10.449, 7.977, 7.556], [6.643, 1.26, 12.223], [0.84, 8.941, 5.323], [6.676, 8.308, 9.765], [0.326, 1.21, 11.23], [10.282, 9.52, 12.729], [1.174, 2.645, 11.459], [6.382, 10.398, 5.777], [2.355, 1.893, 8.038], [2.455, 8.16, 10.509], [4.077, 2.345, 10.051], [6.514, 5.964, 15.592], [8.192, 1.866, 5.982], [4.198, 2.571, 11.69], [2.261, 3.598, 6.054], [1.703, 7.213, 9.424], [8.988, 4.465, 5.827], [9.558, 4.895, 11.856], [6.65, 4.336, 11.382], [3.954, 2.447, 22.252], [3.985, 9.052, 17.899], [2.665, 4.2, 22.622], [1.905, 2.293, 15.318], [1.289, 4.199, 21.152], [0.167, 9.45, 20.856], [7.946, 5.942, 20.662], [7.941, 9.444, 20.661], [1.869, 4.316, 14.959], [3.951, 9.447, 22.253], [7.633, 2.084, 16.465], [5.42, 5.948, 20.854], [5.105, 7.697, 22.673], [6.551, 4.267, 19.038], [2.693, 9.448, 20.67], [5.694, 2.194, 15.855], [0.207, 7.868, 14.66], [1.104, 6.019, 18.22], [2.236, 0.358, 16.297], [7.911, 7.696, 22.614], [5.83, 0.239, 15.808], [2.753, 9.004, 14.059], [1.288, 7.7, 21.154], [8.224, 9.216, 17.234], [2.66, 0.698, 22.624], [7.832, 10.341, 15.415], [1.703, 7.78, 18.977], [3.957, 5.947, 22.25], [9.107, 1.134, 18.66], [6.54, 4.199, 21.147], [0.549, 2.602, 16.668], [10.351, 7.7, 22.677], [5.107, 4.198, 22.675], [2.663, 7.7, 22.625], [0.39, 6.099, 16.441], [1.194, 4.168, 19.039], [9.199, 9.447, 22.245], [2.696, 5.951, 20.669], [0.169, 2.45, 20.856], [5.415, 9.45, 20.857], [7.851, 6.116, 16.514], [9.201, 2.449, 22.246], [3.6, 5.008, 15.546], [1.063, 9.83, 14.872], [5.103, 0.699, 22.677], [0.087, 2.491, 18.492], [7.91, 0.7, 22.61], [10.35, 0.698, 22.674], [7.991, 5.707, 18.568], [5.011, 1.397, 12.485], [7.912, 4.201, 22.623], [3.157, 5.798, 17.422], [6.532, 0.699, 21.145], [7.943, 2.456, 20.662], [2.031, 9.693, 18.06], [0.172, 5.95, 20.861], [10.354, 4.197, 22.676], [5.297, 2.286, 17.742], [1.286, 0.699, 21.152], [9.201, 5.946, 22.248], [6.642, 0.549, 19.043], [7.672, 8.074, 12.177], [6.535, 7.699, 21.144], [9.611, 6.881, 18.431], [4.595, 7.226, 18.063], [6.412, 7.272, 18.92], [1.335, 0.812, 19.009], [2.695, 2.445, 20.67], [9.567, 7.701, 16.403], [5.417, 2.45, 20.856], [7.365, 2.441, 18.42], [9.714, 0.238, 15.236], [9.408, 7.913, 13.32], [8.218, 10.035, 18.832], [7.467, 1.05, 13.61], [4.128, 2.632, 19.22], [8.99, 3.884, 18.425], [0.866, 5.936, 14.56], [6.174, 5.988, 11.588], [5.311, 10.486, 17.667], [9.702, 1.378, 13.733], [8.865, 9.85, 8.564], [3.847, 2.887, 15.397], [0.597, 8.988, 16.874], [7.24, 2.019, 9.256], [8.264, 8.462, 14.786]]}, "structure_after_r2SCAN": {"cell_angstrom": [10.5, 10.5, 28.0], "elements": "O O O O O O O O Si O Si O O O Si O Si O O Si O Si O O Si Si Si O O O Si O O O Si O Si O O O Si O O O O O O O O Si Si Si Si O Si O O O O Si O O Si O Si O Si O O O Si Si Hf O O Hf Hf O O O O Hf O O O O O Hf O Hf O O O O Hf O O Hf O Hf O Hf O O O O O O Hf O O O O Hf Hf Hf O Hf O O Hf O O O Hf O Hf O O O Hf Hf O O Hf O Hf O O O Hf O Hf O Ga Ga O Li O Li O Li Li Li O O Li O", "tags": "00101010110110110010100000011110010101010110100010100010111100111010101121212222121221211112112121121212221122221211212211212212212211211112121111111111111111", "positions_angstrom": [[5.346, 7.885, 5.642], [6.791, 5.822, 6.043], [6.856, 10.468, 11.209], [0.037, 2.566, 6.858], [5.094, 3.925, 11.872], [3.437, 4.273, 8.277], [8.063, 4.464, 12.267], [1.665, 0.792, 5.89], [3.512, 7.838, 13.281], [7.028, 2.521, 11.178], [1.586, 2.216, 6.652], [7.075, 4.605, 9.765], [1.453, 9.472, 10.531], [2.336, 8.826, 7.388], [7.59, 9.122, 10.813], [1.62, 3.288, 10.015], [7.77, 0.373, 6.49], [4.191, 5.452, 6.018], [5.847, 4.555, 15.485], [1.474, 7.513, 7.865], [5.393, 6.928, 16.228], [8.383, 5.905, 6.312], [7.542, 0.557, 8.086], [5.347, 9.317, 7.838], [9.937, 8.491, 6.102], [5.214, 8.133, 8.953], [2.143, 9.734, 6.027], [0.129, 3.652, 12.178], [6.854, 6.472, 14.014], [3.952, 8.424, 9.896], [0.104, 10.096, 11.196], [5.153, 6.782, 8.037], [8.458, 3.424, 8.177], [2.669, 2.606, 12.199], [2.932, 2.97, 9.092], [2.64, 7.495, 11.917], [5.375, 6.476, 6.44], [5.086, 8.1, 12.818], [8.534, 5.994, 7.937], [3.52, 6.484, 14.161], [9.028, 3.075, 6.679], [1.168, 1.231, 13.834], [9.634, 5.033, 10.184], [8.937, 9.77, 6.191], [9.967, 6.249, 12.605], [9.098, 7.178, 5.565], [3.725, 9.862, 5.586], [1.899, 6.135, 7.085], [9.174, 9.559, 10.358], [8.52, 4.809, 9.047], [6.362, 7.122, 12.633], [2.922, 4.879, 6.846], [5.168, 9.394, 6.21], [10.449, 7.977, 7.556], [6.671, 1.277, 12.169], [0.84, 8.941, 5.323], [6.678, 8.31, 9.737], [0.342, 1.22, 11.159], [10.29, 9.532, 12.657], [1.187, 2.641, 11.454], [6.382, 10.398, 5.777], [2.355, 1.893, 8.038], [2.452, 8.166, 10.488], [4.092, 2.344, 10.028], [6.562, 6.022, 15.524], [8.192, 1.866, 5.982], [4.221, 2.578, 11.662], [2.261, 3.598, 6.054], [1.703, 7.199, 9.419], [8.988, 4.465, 5.827], [9.565, 4.886, 11.842], [6.655, 4.351, 11.356], [4.03, 2.523, 22.163], [4.047, 9.113, 17.818], [2.741, 4.276, 22.533], [1.967, 2.343, 15.214], [1.364, 4.275, 21.063], [0.242, 9.525, 20.766], [8.022, 6.018, 20.572], [8.016, 9.52, 20.572], [1.946, 4.374, 14.863], [4.026, 9.523, 22.164], [7.697, 2.169, 16.372], [5.495, 6.024, 20.765], [5.18, 7.773, 22.584], [6.612, 4.342, 18.948], [2.768, 9.523, 20.58], [5.762, 2.258, 15.772], [0.26, 7.908, 14.583], [1.176, 6.079, 18.146], [2.283, 0.419, 16.204], [7.986, 7.772, 22.524], [5.89, 0.3, 15.744], [2.806, 9.077, 13.985], [1.363, 7.776, 21.065], [8.289, 9.264, 17.166], [2.735, 0.773, 22.535], [7.868, 10.347, 15.353], [1.765, 7.854, 18.89], [4.032, 6.023, 22.161], [9.175, 1.201, 18.564], [6.615, 4.274, 21.058], [0.646, 2.667, 16.588], [10.427, 7.776, 22.588], [5.182, 4.274, 22.586], [2.738, 7.776, 22.536], [0.468, 6.154, 16.371], [1.261, 4.233, 18.956], [9.275, 9.523, 22.156], [2.772, 6.027, 20.58], [0.244, 2.525, 20.767], [5.491, 9.525, 20.768], [7.908, 6.161, 16.43], [9.277, 2.524, 22.156], [3.66, 5.051, 15.487], [1.1, 9.879, 14.805], [5.178, 0.774, 22.588], [0.157, 2.563, 18.404], [7.985, 0.776, 22.521], [10.425, 0.774, 22.585], [8.055, 5.769, 18.485], [5.041, 1.404, 12.443], [7.988, 4.276, 22.534], [3.221, 5.852, 17.357], [6.608, 0.775, 21.056], [8.018, 2.532, 20.573], [2.093, 9.761, 17.97], [0.247, 6.026, 20.772], [10.429, 4.272, 22.587], [5.368, 2.362, 17.654], [1.361, 0.775, 21.063], [9.276, 6.022, 22.159], [6.707, 0.617, 18.952], [7.696, 8.096, 12.111], [6.611, 7.775, 21.055], [9.676, 6.937, 18.349], [4.645, 7.288, 17.997], [6.472, 7.34, 18.826], [1.411, 0.885, 18.916], [2.77, 2.521, 20.581], [9.633, 7.749, 16.341], [5.492, 2.525, 20.767], [7.435, 2.514, 18.323], [9.741, 0.259, 15.166], [9.438, 7.928, 13.272], [8.282, 10.109, 18.75], [7.517, 1.077, 13.534], [4.209, 2.707, 19.146], [9.052, 3.948, 18.329], [0.911, 5.969, 14.504], [6.185, 6.004, 11.541], [5.352, 10.557, 17.583], [9.709, 1.438, 13.715], [8.928, 9.92, 8.529], [3.905, 2.934, 15.329], [0.656, 9.045, 16.791], [7.235, 2.02, 9.247], [8.3, 8.484, 14.718]]}, "run_times": ["melt and quench of 2 cells with the learned potential PET-MAD, 64 runs (158 atoms): 2,067 to 6,569 s each on 4 vCPUs (AMD EPYC, Intel Xeon).", "r²SCAN relaxation, 126 runs (158 atoms): 96 to 869 s each on 16 vCPUs (AMD EPYC, Intel Xeon).", "HSE06 single point, 4 runs (158 atoms): 362 to 880 s each on 16 vCPUs (AMD EPYC, Intel Xeon)."]}